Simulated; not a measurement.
{"formula": "Zr5Zn", "space_group": "P4/mmm", "property": "relaxed structure and formation energy", "method": {"name": "r²SCAN", "program": "dft", "known_error": "On alloys and other crystals with few anions or none in our tests, it missed measured formation enthalpies by 0.05 eV per atom and volumes by 1.5% on average. Its competing phases and elements may have used any of our builds. Put on one zero, their energies agreed within 0.13 meV per atom in nine of ten, but about one magnetic run in fifty ended in another state."}, "notes": ["A learned potential took the relaxation's first steps, and DFT finished it. No distortion of lower symmetry was looked for, except any that an order of spins or orbitals brings, so the crystal may be unstable against one.", "The hull is built from a list of measured and predicted phases of these elements, in the same method. Most of those were relaxed by a learned potential and then loosely by DFT, which in a few left the potential's cell as it was.", "In our tests the cohesive energies of 22 transition metals missed by 0.4 eV per atom on average, and a compound carries its elements' errors in proportion.", "The states at the Fermi level are averaged over about 0.1 eV.", "A label such as Zr1 counts that element's sites, in the structure's order.", "The formation energy is relative to ω-Zr (lower in r²SCAN than its usual form) and hcp Zn.", "Our list of phases has no other structure of this formula, so none was compared."], "values": {"formation_energy_eV_per_atom": -0.063, "energy_above_hull_meV_per_atom": 44, "cohesive_energy_eV_per_atom": 5.05, "band_gap_eV": 0.0, "states_at_fermi_level_per_eV_per_atom": 1.32, "unenhanced_sommerfeld_coefficient_mJ_per_K2_per_mol_of_atoms": 3.12, "density_g_per_cm3": 6.62, "volume_Å3_per_atom": 21.81, "magnetic_order": "none", "dimensions_of_bonding": 3, "is_polar": false, "nearest_neighbours_Å": {"Zr–Zn": 2.91, "Zr–Zr": 3.18}, "neighbours": {"Zr1": "12 Zr (8 at 3.21 and 4 at 3.24 Å) [cuboctahedron]", "Zr2": "4 Zn at 2.91 Å and 9 Zr (4 at 3.18, 4 at 3.24 and 1 at 3.59 Å)", "Zr3": "12 Zr (4 at 3.18, 4 at 3.21 and 4 at 3.24 Å) [cuboctahedron]", "Zn": "8 Zr at 2.91 Å and 4 Zn at 3.24 Å"}, "lowest_mixture_of_other_formulas": [{"formula": "Zr", "share_of_atoms": 0.667}, {"formula": "ZrZn", "space_group": "Pm-3m", "share_of_atoms": 0.333, "formation_energy_eV_per_atom": -0.322, "structure_is_from": "the Materials Project"}], "energy_above_that_mixture_meV_per_atom": 44}, "structure": {"cell": {"a": 3.237, "c": 12.489}, "sites": [["Zr", "1a", 0, 0, 0], ["Zr", "2g", 0, 0, 0.3563], ["Zr", "2h", 0.5, 0.5, 0.1799], ["Zn", "1d", 0.5, 0.5, 0.5]], "relaxed_in": "r²SCAN", "before_relaxation": {"source": "a calculated one from the Alexandria database", "space_group": "P4/mmm", "cell": {"a": 3.239, "c": 12.507}, "sites": [["Zr", "1a", 0, 0, 0], ["Zr", "2g", 0, 0, 0.3543], ["Zr", "2h", 0.5, 0.5, 0.1779], ["Zn", "1d", 0.5, 0.5, 0.5]]}}, "notes_on_the_results": {"notes": ["The relaxed crystal is itself among the listed phases, one from Alexandria.", "No lower state came from starting with parallel or opposed spins."]}, "run_times": {"relaxation_and_ground_state": ["The learned potential PET-MAD, first guess at the structure, which DFT may not use (6 atoms): 10 s on 4 vCPUs (Intel Xeon).", "r²SCAN single point, 16 runs: from 6 s (6 atoms, 256 k-points, light settings) to 30 s (12 atoms, 128 k-points, spin-polarised, light settings) on 4 vCPUs (AMD EPYC), summing to 3.9 min.", "r²SCAN single point (12 atoms, 128 k-points, spin-polarised, light settings): 12 s on 16 vCPUs (AMD EPYC).", "r²SCAN relaxation (6 atoms, 363 k-points, 6 steps): 16 s on 4 vCPUs (AMD EPYC).", "r²SCAN single point with band energies (6 atoms, 324 k-points, bands at 164 k-points): 13 s on 4 vCPUs (AMD EPYC).", "Together these used 21 vCPU-minutes."]}}